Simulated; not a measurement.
{"formula": "MnTiGeO6", "space_group": "P4_2nm", "property": "refractive index and optical absorption", "method": {"name": "r²SCAN+U by independent particles, moved to HSE06's gap, without excitons, local fields, phonons or spin–orbit coupling", "program": "dft", "known_error": "We have no test on magnets, and in our tests on 54 other crystals with direct gaps over 1.2 eV, it missed the refractive index measured below the gap by 3% on average."}, "notes": ["The onsets share the error of HSE06's gap. In our tests on 44 magnetic insulators of 3d metals, HSE06 missed the measured gap, mostly an edge of absorption, by 0.7 eV on average, and was usually too wide.", "The remaining notes are on the crystal's structure and ground state.", "In our tests on oxides, the gap in r²SCAN with a U missed measured ones by 0.5 eV on average, and was about as often too wide as too narrow.", "r²SCAN+U can choose the wrong magnetic order, or give one to a crystal that really has none."], "caution": "Some of these results are doubtful; see the notes after them.", "structure": {"cell": {"a": 4.473, "c": 8.73}, "sites": [["Mn", "2a", 0, 0, 0], ["Ti", "2a", 0, 0, 0.331], ["Ge", "2a", 0, 0, 0.6661], ["O", "4c", 0.1888, 0.1888, 0.832], ["O", "4c", 0.1971, 0.1971, 0.5041], ["O", "4c", 0.1981, 0.1981, 0.164]], "relaxed_in": "r²SCAN+U (U = 1.7 eV on Mn and 1.4 eV on Ti)", "starting_structure": "a calculated one from the Alexandria database"}, "values": {"refractive_index_at_long_wavelengths": 2.39, "electronic_permittivity": 5.73, "refractive_index_at_589_nm": 2.52, "refractive_index_at_589_nm_by_polarisation": {"across c": 2.47, "along c": 2.63}, "birefringence_at_long_wavelengths": 0.157, "birefringence_at_589_nm": 0.162, "abbe_number": null, "onset_of_direct_absorption_at_1_per_μm_eV": 3.09, "onset_above_band_gap_eV": 0.99, "onset_of_direct_absorption_at_10_per_μm_eV": 3.54, "direct_absorption_at_589_nm_per_μm": 0, "efficiency_of_an_ideal_solar_cell_0.5_μm_thick_by_direct_absorption_percent": 2.7}, "ground_state": {"method": "r²SCAN+U", "program": "dft", "energy_above_hull_meV_per_atom": 22, "magnetic_order": "ferromagnetic", "kind_of_order_is_decided_in_this_method": false}, "notes_on_the_results": {"notes": ["Every transition is moved up by 1.14 eV, which makes the least direct gap 2.26 eV, as in HSE06. The band gap in HSE06 is 2.10 eV, and without a phonon or the flip of a spin nothing is absorbed between the two.", "The transition across r²SCAN+U's least direct gap, at Γ, is forbidden or nearly so: its Kane energy 2|p|²/m is under 0.01 eV. The first transition at that point whose mean Kane energy is 1 eV or more lies 1.94 eV higher.", "Direct absorption that is under 1 per μm, but can still matter in a thick piece, begins at the least direct gap of 2.26 eV.", "Some polarisation reaches 1 per μm at 3.06 eV, and at 3.31 eV all of them do, a spread of 0.24 eV. By axis, it is first reached at 3.06 eV across c and 3.31 eV along c.", "Up to 9 eV, the mean ε₂, smoothed, has a peak of 8.8 at 5.6 eV.", "The mean index rises by 0.1141 from 656 to 486 nm, for an Abbe number of 13.4, which doesn't count, since the crystal absorbs at or near those wavelengths.", "Sunlight (AM1.5G) offers 12.4 mA/cm² above the band gap of 2.10 eV, of which a film 500 nm thick on a mirror, with no reflection at its front, absorbs 1.7 by direct transitions. With only the radiative loss of a perfect absorber with that gap, a film's efficiency would be 2.7%. That is as uncertain as the absorption near the edge.", "The shift exceeds the gap that it corrects, so the strength of the absorption near the edge is uncertain. Where that absorption is strong, the index is uncertain too, even at long wavelengths. In a magnet one shift for all transitions is crude, and those within an ion's own shell, which colour many such crystals, are missing.", "The remaining notes are on the crystal's structure and ground state.", "The magnetic order is undecided, since the lowest states are too close to rank with confidence.", "The gap depends on the order: in r²SCAN+U and on the same k-points, another state, with opposed spins and no net moment, has a gap that is 0.47 eV wider."]}, "run_times": {"this_property": ["HSE06 single point with band energies (18 atoms, 75 k-points, bands at 4 k-points, spin-polarised): 78 s on 16 vCPUs (AMD EPYC).", "r²SCAN+U single point with independent-particle optics, 2 runs (18 atoms, 216 k-points, spin-polarised): 1.9 min (1 k-point for the optics, 43 empty bands) and 17 min (64 empty bands) on 4 vCPUs (AMD EPYC).", "Together these used 95 vCPU-minutes."]}}